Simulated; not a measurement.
{"molecule": "AsBr2", "what": "The cross section and rate for the ionisation of arsenic dibromide by electrons, with its polarisability, in the gas", "formula": "AsBr2", "about": "Each species is calculated as one molecule in vacuum, in its lowest form found. Molecules are chosen to fill series, and some have never been made.", "series": ["The ions of MBr2, in the gas", "The ions of AsBrX, in the gas", "The ions of AsX2, in the gas", "The ions of AsH₂₋ₙBrₙ, in the gas", "The ions of AsF₂₋ₙBrₙ, in the gas", "The ions of AsCl₂₋ₙBrₙ, in the gas", "The ions of AsBrₙ, in the gas"], "method": {"structure": "The lowest form found of the neutral, a doublet, from starts that the learned potential OrbMol-v2 proposed. It was relaxed in ωB97X-D3(BJ), in PySCF.", "cross_section": "The binary-encounter-Bethe (BEB) model of Kim and Rudd (Phys. Rev. A 50, 3954), a formula with no fitted constant, on the binding and kinetic energies of Hartree–Fock orbitals from PySCF 2.15.1. Those are in def2-TZVP. The level with the largest share (92%) of the orbital that ωB97X-D3(BJ)'s ion lacks is moved to ωB97M-V's vertical ionisation energy, as is any that lies above that, and the others keep Hartree–Fock's energies, which are often too deep. The rates depend strongly on those levels, so they're rougher than the peak. It's the total over all the ions that a collision gives, but leaves out excitation followed by autoionisation. Orbitals of like energies are listed together. Atoms beyond Ne have that basis uncontracted, and SBKJC core potentials, after Huo and Kim (Chem. Phys. Lett. 319, 576). Ionisation from those cores is left out.", "on_G₀W₀'s_levels": "The same sum, on ωB97X-D3(BJ)'s orbitals in that basis, with their binding energies from PySCF's G₀W₀ (density-fitted, by analytic continuation), and with no level moved. Each estimates a band of the photoelectron spectrum, without spin–orbit coupling, though beyond about 20 eV a real band often breaks up into satellites. Levels that DFT puts deeper than 40 eV only keep DFT's energies, and are marked so. A level's make-up is Löwdin's, in the free atoms' orbitals. Each spin has levels of its own, which only roughly stand for the ion's multiplets.", "dipole_and_polarisability": "ωB97M-V without its VV10 term, in PySCF, with all electrons in x2c-TZVPPall and diffuse functions. The polarisability is the electronic part alone, from the dipole in small static fields."}, "checks_against_measurements": ["On 13 measured peak cross sections of main-group molecules (etchants, CO2 and halides of Si, Ga, Ge and Sn), BEB on Hartree–Fock's levels is off by a mean of 1.54 Å² (20.6%), and it misses the limits that were set beforehand (20% in values, 50% in their differences, and 85% of those with the right sign). Its mean signed error is -9.8%, and its largest is 3.71 Å². Its differences between related molecules are 38% off, and 10 of the 11 that are clearly not zero have the right sign. On those 13, BEB on G₀W₀'s levels is off by 22.7%, and misses the limits too. On 7 more (alcohols, oxides of nitrogen and C2H2), which are too few to judge, the two are off by 12.5% and 20.6%, or 16.1% and 19.5% with a rough value for SiMe4.", "The rates, and the cross sections away from the peak, aren't checked.", "On 240 measured photoelectron bands up to 20 eV, of 50 small closed-shell molecules with no metal (matched in order), G₀W₀ is off by a mean of 0.24 eV (1.6%) and at most 1.0 eV, which passes the limit of 3% that was set beforehand. On 58 measured first bands of closed shells, many with heavy atoms, G₀W₀ is off by a mean of 0.15 eV (1.3%) and at most 0.5 eV, which passes the limit of 3% that was set beforehand. Radicals' aren't checked.", "On 16 measured polarisabilities (of hydrides, halides, three metallocenes and OsO4), ωB97M-V is off by a mean of 0.31 Å³ (3.6%), which passes the limit of 6% that was set beforehand, as do its trends. It had no case like this one, so this counts as unchecked."], "vertical_ionisation_energy_eV": {"ωB97M-V": 8.54, "PBE0-D3(BJ)": 8.51, "r²SCAN-D4": 8.46, "B2GP-PLYP-D3(BJ)": 8.42, "CCSD(T)": 8.44}, "Hartree–Fock_orbitals_[binding_eV,kinetic_eV,electrons]": [[9.4, 17.9, 1, "moved to the ionisation energy"], [10.9, 18.0, 1], [11.2, 19.0, 3], [11.4, 17.9, 1], [11.9, 18.2, 1], [12.2, 16.0, 1], [13.2, 15.3, 2], [13.5, 14.4, 1], [13.9, 17.2, 2], [20.0, 13.0, 1], [21.8, 13.1, 1], [28.1, 13.5, 2], [29.2, 11.3, 2]], "BEB_cross_section_Å²": {"10 eV": 0.199, "12 eV": 0.729, "15 eV": 2.68, "20 eV": 5.75, "30 eV": 9.27, "50 eV": 11.5, "70 eV": 11.6, "100 eV": 10.7, "200 eV": 7.93, "500 eV": 4.39, "1000 eV": 2.6}, "its_peak": {"eV": 60, "Å²": 11.7}, "BEB_rate_coefficient_for_Maxwellian_electrons_m³_per_s": {"kT = 2 eV": {"value": 4.6e-16, "with_the_methods'_highest_and_lowest_ionisation_energies": [4.6e-16, 4.8e-16]}, "kT = 3 eV": {"value": 3.5e-15, "with_the_methods'_highest_and_lowest_ionisation_energies": [3.5e-15, 3.5e-15]}, "kT = 5 eV": {"value": 2.1e-14, "with_the_methods'_highest_and_lowest_ionisation_energies": [2.1e-14, 2.1e-14]}, "kT = 10 eV": {"value": 9.6e-14, "with_the_methods'_highest_and_lowest_ionisation_energies": [9.6e-14, 9.7e-14]}}, "on_G₀W₀'s_levels": {"G₀W₀_levels_[binding_eV,kinetic_eV,electrons,make-up]": [[8.7, 17.7, 1, "64% As 4p, 35% Br 4p"], [10.7, 19.1, 3, "91% Br 4p"], [10.9, 18.3, 2, "88% Br 4p"], [11.2, 18.3, 1, "100% Br 4p"], [11.7, 15.7, 1, "84% Br 4p"], [12.5, 15.1, 3, "66% Br 4p, 29% As 4p"], [13.4, 17.3, 2, "70% Br 4p, 24% As 4p"], [18.5, 13.3, 1, "59% As 4s, 22% Br 4p"], [19.4, 13.4, 1, "60% As 4s, 20% Br 4s"], [24.3, 13.7, 2, "91% Br 4s"], [25.2, 11.4, 2, "76% Br 4s"]], "BEB_cross_section_Å²": {"10 eV": 0.175, "12 eV": 0.955, "15 eV": 3.28, "20 eV": 6.56, "30 eV": 10.4, "50 eV": 12.7, "70 eV": 12.7, "100 eV": 11.7, "200 eV": 8.54, "500 eV": 4.7, "1000 eV": 2.78}, "its_peak": {"eV": 58, "Å²": 12.8}, "BEB_rate_coefficient_for_Maxwellian_electrons_m³_per_s": {"kT = 2 eV": 5.4e-16, "kT = 3 eV": 4.1e-15, "kT = 5 eV": 2.4e-14, "kT = 10 eV": 1.1e-13}, "agreement": "Its first level, at 8.66 eV, is 1% above ωB97M-V's vertical ionisation energy without its spin–orbit shift. Its peak is 10% above that on Hartree–Fock's levels, and its rate at kT = 3 eV is 18% above theirs."}, "in_ωB97M-V": {"dipole_moment_D": 1.38, "mean_polarisability_Å³": 11.4}, "atoms_in_ωB97X-D3(BJ)_Å": "As 0.000 0.000 0.000; Br -0.682 -0.364 2.167; Br 1.906 -1.288 -0.053", "run_times": ["ωB97X-D3(BJ) relaxations of a neutral species, with its vibrations, and its single points in four functionals and with spin–orbit coupling, and its ions at that structure, its Hartree–Fock orbitals and its dipole in small fields, in PySCF (3 atoms): 198 s on 4 vCPUs (AMD EPYC).", "ωB97X-D3(BJ) single points of a neutral and its cation, with the neutral's Hartree–Fock orbitals and G0W0 levels, in PySCF (3 atoms): 87 s on 4 vCPUs (AMD EPYC)."]}